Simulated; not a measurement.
{"formula": "K2CdSbH", "space_group": "P2_1/m", "property": "relaxed structure and formation energy", "method": {"name": "r²SCAN+rVV10", "program": "dft"}, "notes": ["A learned potential took the relaxation's first steps, and DFT finished it. No distortion of lower symmetry was looked for, except any that an order of spins or orbitals brings, so the crystal may be unstable against one.", "The values with spin–orbit coupling rest on a further run, with no atom moved. All the others leave it out.", "The hull is built from a list of measured and predicted phases of these elements, in the same method. Most of those were relaxed by a learned potential and then loosely by DFT, which in a few left the potential's cell as it was.", "The formation energy leaves out zero-point energy, which matters with so much hydrogen.", "A label such as K1 counts that element's sites, in the structure's order.", "The formation energy is relative to bcc K, hcp Cd, rhombohedral Sb and H₂ molecules.", "Our list of phases has no other structure of this formula, so none was compared.", "The gap in r²SCAN+rVV10 is typically 20 to 30% too narrow, by our tests."], "structure": {"cell": {"a": 7.424, "b": 4.794, "c": 8.306, "beta": 107.92}, "sites": [["K", "2e", 0.1242, 0.25, 0.3682], ["K", "2e", 0.2511, 0.25, 0.9509], ["Cd", "2e", 0.5795, 0.25, 0.6773], ["Sb", "2e", 0.6364, 0.25, 0.3273], ["H", "2e", 0.8307, 0.25, 0.8356]], "relaxed_in": "r²SCAN+rVV10", "before_relaxation": {"source": "a calculated one from the Alexandria database", "space_group": "P2_1/m", "cell": {"a": 7.508, "b": 4.846, "c": 8.501, "beta": 107.7}, "sites": [["K", "2e", 0.1241, 0.25, 0.374], ["K", "2e", 0.2539, 0.25, 0.9525], ["Cd", "2e", 0.5811, 0.25, 0.6767], ["Sb", "2e", 0.6352, 0.25, 0.3266], ["H", "2e", 0.8329, 0.25, 0.8282]]}}, "values": {"formation_energy_eV_per_atom": -0.436, "energy_above_hull_meV_per_atom": 2, "cohesive_energy_eV_per_atom": 2.1, "band_gap_eV": 1.21, "gap_is_direct": false, "least_direct_gap_eV": 1.26, "density_g_per_cm3": 3.7, "volume_Å3_per_atom": 28.13, "magnetic_order": "none", "formation_energy_with_spin_orbit_eV_per_atom": -0.436, "band_gap_with_spin_orbit_eV": 1.14, "least_direct_gap_with_spin_orbit_eV": 1.18, "dimensions_of_bonding": 3, "is_polar": false, "nearest_neighbours_Å": {"Cd–H": 1.92, "Cd–Sb": 2.88, "K–H": 2.97}, "neighbours": {"K1": "2 H at 3.01 Å (105° apart), 3 Cd (2 at 3.35 and 1 at 3.56 Å) and 3 Sb (1 at 3.53 and 2 at 3.54 Å) [1 more Sb at 3.92 Å]", "K2": "3 H (1 at 2.97 and 2 at 3.15 Å) and 3 Sb (1 at 3.53 and 2 at 3.60 Å)", "Cd": "1 H at 1.92 Å, 3 Sb (2 at 2.88 and 1 at 3.06 Å) and 3 K (2 at 3.35 and 1 at 3.56 Å)", "Sb": "3 Cd (2 at 2.88 and 1 at 3.06 Å) and 6 K (2 at 3.53, 2 at 3.54 and 2 at 3.60 Å) [1 more K at 3.92 Å]", "H": "1 Cd at 1.92 Å and 5 K (1 at 2.97, 2 at 3.01 and 2 at 3.15 Å) [HCdK₅ octahedron, uneven bonds, angles 78 to 105°]"}, "shortest_distances_of_other_pairs_Å": {"Cd–Cd": 3.7, "K–K": 3.86}, "lowest_mixture_of_other_formulas": [{"formula": "KCdSb", "space_group": "Pnma", "share_of_atoms": 0.4, "formation_energy_eV_per_atom": -0.52, "structure_is_by_analogy": true}, {"formula": "K3CdH5", "space_group": "I4/mcm", "share_of_atoms": 0.36, "formation_energy_eV_per_atom": -0.26, "structure_is_by_analogy": true}, {"formula": "K11Cd2Sb5", "space_group": "P-1", "share_of_atoms": 0.24, "formation_energy_eV_per_atom": -0.569, "structure_is_from": "the Materials Project"}], "energy_above_that_mixture_meV_per_atom": 2}, "notes_on_the_results": {"notes": ["No moments survive from a start with parallel spins.", "The band gap is indirect, from the zone-boundary point k = (0, 0, 0.5) to the zone-boundary point k = (0.5, 0, 0). The least direct gap lies at the zone-boundary point k = (0.5, 0, 0). Here k is in the reciprocal axes of the conventional cell."], "on_the_method": {"known_error": "On compounds with a large volume per atom in our tests, it missed measured formation enthalpies by 0.06 eV per atom and volumes by 1.7% on average. Its competing phases and elements may have used any of our builds. Put on one zero, their energies agreed within 0.13 meV per atom in nine of ten, but about one magnetic run in fifty ended in another state."}}, "run_times": {"relaxation_and_ground_state": ["The learned potential PET-MAD, first guess at the structure, which DFT may not use (10 atoms): 14 s on 4 vCPUs (Intel Xeon).", "r²SCAN+rVV10 single point, 2 runs (10 atoms): 16 s (24 k-points) and 24 s (36 k-points, spin-polarised) on 4 vCPUs (Intel Xeon).", "r²SCAN+rVV10 single point (10 atoms, 140 k-points): 13 s on 16 vCPUs (Intel Xeon).", "r²SCAN+rVV10 relaxation (10 atoms, 36 k-points, 6 steps): 11 s on 16 vCPUs (Intel Xeon).", "r²SCAN+rVV10 single point with band energies (10 atoms, 36 k-points, bands at 93 k-points): 10 s on 16 vCPUs (Intel Xeon).", "r²SCAN+rVV10 single point with band energies, 4 runs (10 atoms, 36 k-points): from 16 s to 24 s (both of those: bands at 10 k-points) on 4 vCPUs (Intel Xeon), summing to 80 s.", "r²SCAN+rVV10+SOC single point with band energies (10 atoms, 24 k-points, bands at 13 k-points): 14 s on 16 vCPUs (Intel Xeon).", "Together these used 22 vCPU-minutes."]}}